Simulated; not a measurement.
{"formula": "InSe3", "space_group": "P1", "property": "one free layer's structure and bands, and the energy to peel it off the crystal", "method": {"name": "r²SCAN+rVV10, with HSE06 for the gap that is marked so", "program": "dft", "known_error": "In our tests its exfoliation energies lay within the wide scatter of measurements for three crystals and 35% under the one measurement for a fourth, the gaps of 11 monolayers were on average a fifth narrower than tunnelling spectra give on a substrate (which itself narrows them), and the ionisation energies of three dichalcogenides were within 0.15 eV of the usual values on a substrate, so that with the narrow gaps their affinities came out 0.4 to 0.6 eV too large, while wide-gap BN's ionisation energy was 1.5 eV too small. Those tests were all without HSE06."}, "notes": ["Here k is in the reciprocal vectors of the layer's cell.", "The layer is polar, so its ionisation energies and affinities are for its lower face and then its upper one, by the heights in its structure.", "The layer's values leave out spin–orbit coupling.", "The shortest contact between the crystal's layers is Se–Se.", "The layer was relaxed with about 14 Å of vacuum between its images, keeping its symmetry, and wasn't tested for distortions or unstable vibrations. Its cell is converged to about 0.3% by its stress, with any steps made between relaxations in fixed cells.", "The space group and the ground state are the bulk crystal's, as are the sizes of the errors in the later notes, though their warnings about the method hold for the layer too."], "caution": "Some of these results are doubtful; see the notes after them.", "values": {"exfoliation_energy_meV_per_Å2": 18.5, "exfoliation_energy_meV_per_atom": 79, "layer_band_gap_eV": 0.47, "layer_gap_is_direct": true, "layer_valence_top_at": "k = (0, 0.5)", "layer_conduction_bottom_at": "k = (0, 0.5)", "layer_band_gap_hse06_eV": 0.94, "layer_ionisation_energy_eV": [5.03, 4.96], "layer_electron_affinity_eV": [4.57, 4.49], "layer_step_in_vacuum_level_eV": 0.08, "layer_magnetic_order": "none", "layer_thickness_between_outermost_nuclei_Å": 4.96, "layer_strain_when_freed_percent": {"least": -0.3, "greatest": 0.1}, "layer_spacing_in_the_crystal_Å": 6.65, "shortest_contact_between_layers_Å": 3.47}, "structure": {"free_layer": {"layer_group_in_its_standard_setting": "p1", "cell": {"a": 3.947, "b": 8.593, "gamma": 91.56}, "columns": ["element", "x", "y", "height_Å"], "atoms": [["In", 0.9955, 0.9999, -1.03], ["In", 0.5306, 0.3312, 0.74], ["Se", 0.5127, 0.1397, -2.478], ["Se", 0.5386, 0.4025, -1.751], ["Se", 0.4507, 0.7693, -0.862], ["Se", 0.1017, 0.6823, 1.074], ["Se", 0.0149, 0.1383, 1.301], ["Se", 0.4771, 0.5529, 2.478]], "relaxed_in": "r²SCAN+rVV10"}, "bulk_crystal": {"cell": {"a": 3.958, "b": 7.091, "c": 8.586, "alpha": 71.81, "beta": 88.46, "gamma": 80.68}, "sites": [["In", "1a", 0, 0, 0], ["In", "1a", 0.4626, 0.276, 0.6024], ["Se", "1a", 0.033, 0.3248, 0.2339], ["Se", "1a", 0.3261, 0.5425, 0.3147], ["Se", "1a", 0.4531, 0.0375, 0.2218], ["Se", "1a", 0.5684, 0.7863, 0.912], ["Se", "1a", 0.5727, 0.9018, 0.621], ["Se", "1a", 0.9267, 0.3548, 0.7749]], "relaxed_in": "r²SCAN+rVV10", "starting_structure": "a calculated one from the Alexandria database"}}, "ground_state": {"method": "r²SCAN+rVV10", "program": "dft", "energy_above_hull_meV_per_atom": 84, "magnetic_order": "none"}, "notes_on_the_results": {"notes": ["Where the edges lie is less sure than the gap, since other valleys may come close.", "In HSE06, by the DFT code, at the same positions and without spin–orbit coupling or a dipole correction, the layer's gap is 0.94 eV, direct or nearly so. The crystal's gap in HSE06 is 0.95 eV.", "The remaining notes are on the crystal's structure and ground state.", "Another structure of this formula, one from Alexandria in space group P1 too but with its atoms arranged differently, lies 22 meV per atom below the crystal.", "In r²SCAN+rVV10, a gap as narrow as this crystal's is often half the real one, or less."]}, "run_times": {"this_property": ["r²SCAN+rVV10 single point, 9 runs (8 atoms, 192 k-points): 14 to 20 s each on 16 vCPUs (AMD EPYC), summing to 2.5 min.", "r²SCAN+rVV10 single point, 2 runs (8 atoms, 32 k-points, cell with vacuum): 32 to 45 s each on 4 vCPUs (AMD EPYC).", "r²SCAN+rVV10 relaxation in a fixed cell, 5 runs (8 atoms, 32 k-points, cell with vacuum): from 18 s (6 steps) to 29 s (8 steps) on 16 vCPUs (AMD EPYC), summing to 1.9 min.", "r²SCAN+rVV10 single point with band energies, 2 runs (8 atoms, 32 k-points, cell with vacuum): 23 s (bands at 49 k-points) and 33 s (bands at 121 k-points) on 16 vCPUs (AMD EPYC).", "HSE06 single point with band energies (8 atoms, 18 k-points, bands at 3 k-points, cell with vacuum): 39 s on 32 vCPUs (AMD EPYC).", "HSE06 single point with band energies (8 atoms, 84 k-points, bands at 5 k-points): 61 s on 16 vCPUs (AMD EPYC).", "Together these used 2.1 vCPU-hours."]}}